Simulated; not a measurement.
{"material": "amorphous Ca₀.₉Ti₀.₁O₁.₁ on 4H-SiC", "family": "amorphous insulators on GaN and silicon carbide", "design": {"channel": "4H-SiC", "host": "Ca", "guest": "Ti", "share": 0.1, "nitrogen": 0}, "what": "one cell of amorphous Ca₀.₉Ti₀.₁O₁.₁", "formula": "Ca48Ti5O58", "method": "Quenched from the melt with the learned potential PET-MAD, which also gave the vibrations, and relaxed with its cell in r²SCAN (our DFT code). The gap with vibrations is from one snapshot, so its difference from the gap at rest is noisy. A gap is at Γ. It passes over one filled level for every 20 anions, and up to as many empty ones that are spread over fewer than ten atoms. The optical permittivity is from r²SCAN in VASP.", "check_against_measurements": {"summary": "Barriers for holes were compared with 18 photoemission values from three groups, mostly of simple oxides on GaN. A change of insulator within one group's values was 0.63 eV off, against 1.03 eV for predicting no change, but among the metal oxides alone it was hardly better than predicting no change. Barriers for electrons failed the same check (1.6 eV off, no better than no change), and oxynitrides, the interface's own dipole and the other properties are unchecked.", "properties": {"barrier for holes": {"bar": "missed, with an error in a change of 0.63 eV, where 0.5 was allowed and predicting no change gives 1.03", "least_change_taken_as_resolved": "0.65 eV"}}, "failed": {"barrier for electrons": "an error in a change of 1.63 eV, against a bar of 0.50 and 1.60 for predicting no change"}}, "known_limit": "Against 12 measured cases on GaN and SiC, ten of this method's conduction edges were within about 0.8 eV, as often high as low. MgO's was about 3 eV too low, and that of an oxide of Al and Ti 1.5 eV too high. So a change in the barrier for electrons between insulators was no better than predicting none.", "caveats": ["By our own rule, a cell is partly crystallised if its cations' strongest Bragg peak is over half a perfect crystal's. Glassy ones have 0.15 to 0.4 of it, and some lie between.", "The hybrid's gaps of these glasses can miss those of real films by about 2 eV either way. Silica's is 9.9 eV against a measured 8.9 (Afanas'ev and Stesmans, 2000), and MgO's barriers on GaN are 2.3 eV for holes and 0.1 for electrons, against a measured 1.2 and 2.8 (Supardan and colleagues, 2019)."], "quench_ps": 14.1, "partly_crystallised": false, "gap_ev": {"r2scan": 2.697, "hse06": 3.565, "dielectric_dependent_pbe0": 4.798, "dielectric_dependent_pbe0_with_vibrations": 4.777}, "cations": {"Ca": {"anions_around": 5.125, "median_bond_angstrom": 2.334}, "Ti": {"anions_around": 4.2, "median_bond_angstrom": 1.826}}, "largest_force_left_ev_angstrom": 0.054, "structure_from_learned_potential": {"lattice_angstrom": [[12.321, 0.0, 0.0], [0.0, 12.321, 0.0], [0.0, 0.0, 12.321]], "sites_fractional": [["O", 0.364, 0.8596, 0.715], ["O", 0.154, 0.6425, 0.6453], ["O", 0.6917, 0.6542, 0.6932], ["Ca", 0.3786, 0.2309, 0.9532], ["O", 0.6257, 0.9112, 0.8106], ["Ca", 0.6594, 0.541, 0.2395], ["Ca", 0.5549, 0.0599, 0.8793], ["Ti", 0.021, 0.9354, 0.7181], ["Ca", 0.5706, 0.2669, 0.1743], ["Ca", 0.0935, 0.2482, 0.005], ["Ca", 0.4823, 0.7134, 0.0618], ["O", 0.9934, 0.617, 0.1496], ["O", 0.8091, 0.9593, 0.0184], ["O", 0.5097, 0.1365, 0.0369], ["O", 0.4497, 0.1692, 0.7735], ["Ca", 0.9505, 0.5265, 0.9945], ["Ca", 0.7628, 0.0012, 0.736], ["Ca", 0.0755, 0.1754, 0.7522], ["O", 0.0069, 0.0015, 0.3436], ["Ca", 0.8648, 0.36, 0.8124], ["O", 0.5257, 0.6602, 0.223], ["Ca", 0.1772, 0.3654, 0.2143], ["Ca", 0.1035, 0.8666, 0.2874], ["Ca", 0.3607, 0.8322, 0.5247], ["O", 0.4297, 0.0029, 0.5165], ["O", 0.4829, 0.4352, 0.2193], ["O", 0.5171, 0.7857, 0.4436], ["Ti", 0.1712, 0.2608, 0.5078], ["Ca", 0.3064, 0.5319, 0.61], ["Ti", 0.9182, 0.7263, 0.206], ["O", 0.9893, 0.3672, 0.2692], ["O", 0.7281, 0.1918, 0.0854], ["Ca", 0.6588, 0.305, 0.9449], ["O", 0.8578, 0.6882, 0.9396], ["O", 0.9098, 0.6641, 0.6194], ["O", 0.707, 0.1633, 0.8254], ["Ca", 0.119, 0.0076, 0.5023], ["O", 0.198, 0.2402, 0.3614], ["Ca", 0.0128, 0.1879, 0.3125], ["O", 0.4393, 0.6339, 0.6803], ["O", 0.9709, 0.2411, 0.8821], ["Ca", 0.9997, 0.67, 0.793], ["O", 0.8737, 0.3648, 0.6301], ["O", 0.9403, 0.0467, 0.7722], ["O", 0.1769, 0.3822, 0.5907], ["Ca", 0.2364, 0.742, 0.7787], ["Ca", 0.9451, 0.8484, 0.9575], ["Ca", 0.6369, 0.0297, 0.1262], ["Ca", 0.6181, 0.8049, 0.272], ["O", 0.1051, 0.4264, 0.0391], ["O", 0.9754, 0.8497, 0.1453], ["O", 0.4284, 0.508, 0.4677], ["Ca", 0.8526, 0.9593, 0.4482], ["O", 0.755, 0.8131, 0.5272], ["Ca", 0.8487, 0.3138, 0.145], ["Ca", 0.3767, 0.1348, 0.4063], ["O", 0.0508, 0.1851, 0.5438], ["O", 0.196, 0.8504, 0.4407], ["Ca", 0.8239, 0.6551, 0.4333], ["Ca", 0.1654, 0.4603, 0.8605], ["O", 0.7333, 0.0583, 0.563], ["O", 0.3602, 0.5699, 0.0487], ["Ca", 0.5536, 0.3843, 0.4053], ["Ca", 0.0658, 0.7373, 0.5212], ["Ca", 0.8385, 0.3825, 0.3956], ["Ca", 0.5508, 0.6318, 0.5302], ["Ti", 0.7988, 0.751, 0.6561], ["O", 0.4988, 0.3845, 0.9865], ["O", 0.6615, 0.3038, 0.5311], ["O", 0.5192, 0.2071, 0.3363], ["O", 0.2169, 0.536, 0.2568], ["Ca", 0.6073, 0.2421, 0.6918], ["O", 0.7782, 0.6956, 0.2473], ["Ca", 0.6831, 0.1595, 0.4014], ["Ca", 0.8508, 0.1252, 0.9541], ["O", 0.8579, 0.8394, 0.7594], ["O", 0.9834, 0.733, 0.3408], ["Ca", 0.3453, 0.0333, 0.6805], ["O", 0.7096, 0.3666, 0.2606], ["O", 0.9858, 0.4915, 0.8062], ["O", 0.0742, 0.8408, 0.8177], ["Ca", 0.8837, 0.0115, 0.1852], ["Ca", 0.3145, 0.2854, 0.7161], ["O", 0.1458, 0.6377, 0.9082], ["O", 0.3284, 0.4467, 0.7748], ["Ca", 0.0117, 0.4856, 0.6148], ["O", 0.5852, 0.8612, 0.0946], ["Ca", 0.6991, 0.8207, 0.9557], ["O", 0.2795, 0.1786, 0.5638], ["O", 0.9752, 0.1588, 0.1252], ["O", 0.213, 0.2357, 0.8576], ["O", 0.6491, 0.4123, 0.779], ["O", 0.1458, 0.0121, 0.6861], ["Ca", 0.8633, 0.1977, 0.5737], ["Ca", 0.7231, 0.4619, 0.6123], ["Ca", 0.5225, 0.7711, 0.7606], ["Ca", 0.1788, 0.5914, 0.0798], ["O", 0.9881, 0.9008, 0.5742], ["Ca", 0.7247, 0.5732, 0.874], ["O", 0.6859, 0.5348, 0.4376], ["Ca", 0.4827, 0.5154, 0.8249], ["O", 0.8567, 0.197, 0.3966], ["O", 0.3111, 0.3262, 0.0957], ["Ti", 0.4087, 0.4373, 0.0907], ["Ca", 0.0431, 0.5367, 0.3102], ["Ca", 0.3871, 0.5786, 0.3081], ["O", 0.5753, 0.6678, 0.9124], ["O", 0.7974, 0.4248, 0.9832], ["Ca", 0.6008, 0.9351, 0.4988], ["O", 0.9439, 0.5243, 0.452], ["O", 0.7105, 0.9802, 0.3124]]}, "structure_after_r2scan": {"lattice_angstrom": [[12.159, -0.025, 0.148], [-0.025, 12.704, 0.067], [0.148, 0.067, 12.056]], "sites_fractional": [["O", 0.369, 0.861, 0.7061], ["O", 0.1562, 0.6408, 0.6319], ["O", 0.6885, 0.6559, 0.6892], ["Ca", 0.3776, 0.2247, 0.958], ["O", 0.6217, 0.9135, 0.8096], ["Ca", 0.6623, 0.5403, 0.2367], ["Ca", 0.558, 0.061, 0.8808], ["Ti", 0.0335, 0.9332, 0.7243], ["Ca", 0.5674, 0.2652, 0.1734], ["Ca", 0.0904, 0.2537, 0.0044], ["Ca", 0.4788, 0.7101, 0.0639], ["O", 0.0048, 0.6236, 0.1455], ["O", 0.7969, 0.9629, 0.0201], ["O", 0.5027, 0.1276, 0.0429], ["O", 0.4531, 0.1676, 0.7743], ["Ca", 0.9482, 0.5285, 0.9989], ["Ca", 0.7686, 0.9985, 0.7398], ["Ca", 0.0767, 0.1652, 0.7572], ["O", 0.0057, 0.0063, 0.3416], ["Ca", 0.8663, 0.3659, 0.8103], ["O", 0.5257, 0.6562, 0.2259], ["Ca", 0.1753, 0.3639, 0.218], ["Ca", 0.1005, 0.8754, 0.2793], ["Ca", 0.3594, 0.8414, 0.5157], ["O", 0.4286, 0.0063, 0.5071], ["O", 0.4817, 0.4337, 0.2204], ["O", 0.5213, 0.7868, 0.4491], ["Ti", 0.1658, 0.259, 0.5126], ["Ca", 0.3045, 0.5255, 0.6114], ["Ti", 0.9218, 0.7286, 0.1986], ["O", 0.9894, 0.3684, 0.2674], ["O", 0.7244, 0.1918, 0.0875], ["Ca", 0.6643, 0.3067, 0.9429], ["O", 0.8587, 0.6893, 0.9495], ["O", 0.9131, 0.6706, 0.618], ["O", 0.7123, 0.1626, 0.823], ["Ca", 0.1196, 0.0129, 0.4999], ["O", 0.1931, 0.236, 0.3632], ["Ca", 0.0112, 0.1874, 0.3084], ["O", 0.425, 0.6363, 0.6944], ["O", 0.9683, 0.2449, 0.877], ["Ca", 0.0044, 0.6705, 0.7943], ["O", 0.8758, 0.371, 0.6241], ["O", 0.9512, 0.0273, 0.8043], ["O", 0.1723, 0.3808, 0.5892], ["Ca", 0.2512, 0.7295, 0.7659], ["Ca", 0.9377, 0.8567, 0.9501], ["Ca", 0.6327, 0.0244, 0.1281], ["Ca", 0.6171, 0.7991, 0.2739], ["O", 0.1041, 0.4281, 0.0344], ["O", 0.9725, 0.8546, 0.1402], ["O", 0.4315, 0.5055, 0.4737], ["Ca", 0.8534, 0.9628, 0.4529], ["O", 0.7586, 0.8183, 0.5284], ["Ca", 0.845, 0.3114, 0.1474], ["Ca", 0.3724, 0.1389, 0.4039], ["O", 0.046, 0.1813, 0.5549], ["O", 0.1943, 0.861, 0.4327], ["Ca", 0.8222, 0.6576, 0.4324], ["Ca", 0.16, 0.457, 0.8526], ["O", 0.7353, 0.0602, 0.5656], ["O", 0.371, 0.5587, 0.0323], ["Ca", 0.5575, 0.384, 0.4056], ["Ca", 0.0662, 0.7472, 0.5183], ["Ca", 0.8376, 0.384, 0.3972], ["Ca", 0.5467, 0.632, 0.5339], ["Ti", 0.7988, 0.7526, 0.6575], ["O", 0.5009, 0.372, 0.9905], ["O", 0.6684, 0.3049, 0.5312], ["O", 0.5182, 0.2131, 0.3416], ["O", 0.2217, 0.5287, 0.2505], ["Ca", 0.6097, 0.2445, 0.6953], ["O", 0.7804, 0.6941, 0.2433], ["Ca", 0.6816, 0.1594, 0.4027], ["Ca", 0.8524, 0.1252, 0.9551], ["O", 0.8496, 0.8345, 0.7682], ["O", 0.9846, 0.7384, 0.3369], ["Ca", 0.3497, 0.0322, 0.6804], ["O", 0.7066, 0.3688, 0.2624], ["O", 0.9798, 0.4986, 0.8053], ["O", 0.0831, 0.8313, 0.8139], ["Ca", 0.8792, 0.0117, 0.1866], ["Ca", 0.3188, 0.2811, 0.7172], ["O", 0.1569, 0.6289, 0.8967], ["O", 0.3298, 0.4378, 0.7746], ["Ca", 0.0113, 0.4937, 0.6089], ["O", 0.5759, 0.858, 0.099], ["Ca", 0.6946, 0.8212, 0.9559], ["O", 0.2763, 0.18, 0.5676], ["O", 0.972, 0.1584, 0.1227], ["O", 0.2136, 0.2275, 0.8602], ["O", 0.6558, 0.413, 0.7821], ["O", 0.1547, 0.0114, 0.6873], ["Ca", 0.8562, 0.2067, 0.5741], ["Ca", 0.7229, 0.4635, 0.6114], ["Ca", 0.5246, 0.7719, 0.7573], ["Ca", 0.1859, 0.5857, 0.0703], ["O", 0.9898, 0.9072, 0.58], ["Ca", 0.7263, 0.5756, 0.8764], ["O", 0.6825, 0.5375, 0.4365], ["Ca", 0.4707, 0.5205, 0.8392], ["O", 0.8547, 0.202, 0.3933], ["O", 0.3089, 0.3218, 0.099], ["Ti", 0.4076, 0.4305, 0.0911], ["Ca", 0.0433, 0.5381, 0.3046], ["Ca", 0.3879, 0.5686, 0.3105], ["O", 0.5773, 0.6717, 0.9139], ["O", 0.7961, 0.427, 0.9897], ["Ca", 0.6026, 0.9373, 0.498], ["O", 0.937, 0.5275, 0.4465], ["O", 0.7086, 0.9809, 0.3152]]}, "run_times": ["r²SCAN and HSE06 on the channel's crystal in our DFT code (8 atoms): 8 s on 16 vCPUs (Intel Xeon).", "melt, quench and vibrations of the glass with PET-MAD, 6 runs (111 atoms): 1,732 to 2,716 s each on 4 vCPUs (AMD EPYC).", "r²SCAN relaxation of the glass in our DFT code, 6 runs (111 atoms): 179 to 905 s each on 16 vCPUs (AMD EPYC, Intel Xeon).", "levels of the glass in our DFT code, once with HSE06 and twice with dielectric-dependent PBE0, 6 runs (111 atoms): 322 to 763 s each on 16 vCPUs (AMD EPYC, Intel Xeon).", "melt and quench of the insulator on the channel with PET-MAD, 10 runs (283 atoms): 867 to 1,650 s each on 16 vCPUs (AMD EPYC, Intel Xeon).", "r²SCAN relaxation of the stack in our DFT code, 10 runs (379 atoms): 303 to 1,277 s each on 16 vCPUs (AMD EPYC, Intel Xeon)."]}